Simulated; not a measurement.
{"formula": "MgNiRh2", "space_group": "P4/mmm", "property": "orbital make-up of the electronic states", "method": {"name": "r²SCAN, with Löwdin's projections of the states", "program": "our DFT code", "known_error": "In our tests on 61 crystals, our DFT code and VASP agreed within 0.05 eV on a centre and 1 point on a share nine times in ten, but another choice of orbitals often changes a share by 10 to 60% of itself, and typically moves a centre by 0.1 eV, or by 0.3 for an early metal's d and 0.7 for a metal's p."}, "notes": ["Our DFT code projects the states on free atoms' orbitals, made orthogonal by Löwdin's method, and our own script averages over energy, so counts and shares are approximate.", "A shell's centre is the mean energy of the middle 80% of its filled states, over all its element's atoms, and its marks are the means around their 10% and 90% points. Its count includes its share of the bonds, so a formally empty shell has one too.", "Energies are from the Fermi level, and states are counted down to −12 eV. A shell may have gaps between its marks, so its centre is a mean and needn't be a level. Weight in a distant band can pull a mark far out, and the centre too.", "Densities of states are of both spins, and are converged to about 5%, except beside narrow peaks and in dips. Those at the Fermi level are averaged over about 0.1 eV, so beside a steep edge they take in its tail.", "The rest of the states lies in shells that aren't named, such as most elements' outer s, or in no orbital, as between the atoms. Most metals' empty p shells aren't projected on, so their neighbours' counts and shares take in part of that weight.", "The remaining notes are on the crystal's structure and ground state.", "r²SCAN can give a metal moments that are too large, or that the real one lacks, and can choose the wrong order."], "structure": {"cell": {"a": 4.177, "c": 3.055}, "sites": [["Mg", "1a", 0, 0, 0], ["Ni", "1c", 0.5, 0.5, 0], ["Rh", "2e", 0, 0.5, 0.5]], "relaxed_in": "r²SCAN", "starting_structure": "a calculated one from the Alexandria database"}, "values": {"filled_shells": {"Ni 3d": {"electrons_per_atom": 8.7, "centre_eV": -2.09, "lower_mark_eV": -3.9, "upper_mark_eV": -0.6}, "Rh 4d": {"electrons_per_atom": 8.6, "centre_eV": -2.35, "lower_mark_eV": -4.3, "upper_mark_eV": -0.7}}, "states_at_the_fermi_level_per_eV_per_atom": 0.57, "mean_states_per_eV_per_atom_in_ranges_from_the_fermi_level": {"−1.5 to 0 eV": 1.65, "−0.3 to 0 eV": 0.8, "0 to 0.3 eV": 0.53, "0 to 1.5 eV": 0.54}, "shares_at_the_fermi_level_percent": {"Rh 4d": 57, "Ni 3d": 26, "the rest": 17}, "states_at_the_fermi_level_per_eV_per_atom_of_its_element": {"Ni 3d": 0.58, "Rh 4d": 0.65}}, "ground_state": {"method": "r²SCAN", "program": "our DFT code", "energy_above_hull_meV_per_atom": 70, "magnetic_order": "antiferromagnetic"}, "notes_on_the_results": {"notes": ["Within 1.5 eV of the Fermi level the density of states, per eV and atom and averaged over about 0.1 eV, is highest (2.43) at −1.10 eV. It stays above half of that from −2.03 to −0.38 eV, which reaches beyond those 1.5 eV. Within 1.5 eV of the Fermi level it is lowest (0.17) at +1.35 eV."]}, "run_times": {"this_property": ["Our DFT code, r²SCAN single point with density of states (8 atoms, 486 k-points, 2,816-point k-mesh for the density of states, spin-polarised): 38 s on 16 vCPUs (AMD EPYC)."]}}